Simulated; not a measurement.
{"formula": "GdMn3V4O12", "space_group": "R-3", "property": "dielectric response", "method": {"name": "r²SCAN+U (U = 1.7 eV on Mn and 1 eV on V) finite displacements for the vibrations and the Born charges, by forces and Berry phases, and HSE06 perturbation theory for the electronic permittivity, at 0 K, in its magnetic order", "program": "dft", "known_error": "In our tests of this method on magnetic insulators in which HSE06 gave a value, most of them with a U, the electronic permittivity was typically 5% from the measured one (12 crystals, whose mean errors reached 10%), and the static one typically 7% (15, many measured at room temperature, whose mean errors reached 21%)."}, "notes": ["Those differ slightly, which adds to the error of any difference between the runs, and can by itself fail a check.", "Perturbation theory here doesn't take r²SCAN with spin, so the electronic permittivity is HSE06's, on the same structure.", "The indices and the reflectance, at normal incidence, hold well below the gap and above the vibrations, and the polarisability is by Clausius and Mossotti's relation. A single permittivity is a mean over directions, and the single index and the reflectance follow from the mean electronic permittivity. The principal indices are listed lowest first, and the birefringence is their spread.", "Tensors have x along a and y in the plane of a and b, and a Born tensor is that of the atom at its site's listed position, with a row for each direction of the field. An element's sites are numbered in the structure's order.", "The listed frequencies are harmonic, at Γ and transverse, with each degenerate set given once, and a negative one is imaginary. Stability away from Γ wasn't calculated.", "The remaining notes are on the crystal's structure and ground state.", "The crystal's structure is within 0.1 Å of space group Im-3.", "In our tests on oxides, the gap in r²SCAN with a U missed measured ones by 0.5 eV on average, and was about as often too wide as too narrow.", "r²SCAN+U can choose the wrong magnetic order, or give one to a crystal that really has none.", "With a U, an order of the d orbitals can distort a crystal far more than it really does."], "caution": "Some of these results are doubtful; see the notes after them.", "structure": {"cell": {"a": 10.535, "c": 6.441}, "sites": [["Gd", "3a", 0, 0, 0], ["Mn", "9e", 0.5, 0, 0], ["V", "3b", 0, 0, 0.5], ["V", "9d", 0.5, 0, 0.5], ["O", "18f", 0.0158, 0.1588, 0.6824], ["O", "18f", 0.0442, 0.2627, 0.0828]], "relaxed_in": "r²SCAN+U (U = 1.7 eV on Mn and 1 eV on V)", "starting_structure": "a calculated one from the Open Quantum Materials Database"}, "values": {"static_permittivity": null, "electronic_permittivity": 7.25, "ionic_permittivity": null, "refractive_index": 2.69, "principal_refractive_indices": [2.671, 2.671, 2.733], "birefringence": 0.061, "reflectance_below_the_gap": 0.21, "electronic_polarisability_Å3_per_formula_unit": 33.3, "static_permittivity_tensor": null, "electronic_permittivity_tensor": [[7.14, 0, 0], [0, 7.14, 0], [0, 0, 7.47]], "born_charges_e": [{"site": "Gd", "mean": 4.28, "tensor": [[4.31, 0.14, 0], [-0.14, 4.31, 0], [0, 0, 4.21]]}, {"site": "Mn", "mean": 3.34, "tensor": [[2.65, -0.45, 0.43], [-0.37, 3.92, 0.7], [0.57, 1.08, 3.44]]}, {"site": "V1", "mean": 2.48, "tensor": [[1.89, 0.47, 0], [-0.47, 1.89, 0], [0, 0, 3.66]]}, {"site": "V2", "mean": 2.44, "tensor": [[1.71, 0.07, -1.09], [0.4, 3.36, -0.74], [-0.1, -0.45, 2.26]]}, {"site": "O1", "mean": -2.02, "tensor": [[-1.77, 0.31, -0.25], [0.17, -2.29, -0.43], [-0.31, -0.44, -2.0]]}, {"site": "O2", "mean": -2.0, "tensor": [[-1.9, -0.59, 0.61], [-0.46, -1.94, 0.01], [0.46, -0.13, -2.17]]}], "infrared_active_frequencies_cm-1": [76, 85, 108, 108, 188, 189, 229, 241, 244, 250, 302, 305, 311, 315, 408, 414, 429, 430, 517, 524, 526, 531, 552, 554, 589, 591], "permittivity_that_each_adds": null, "other_optical_frequencies_cm-1": [-358, 217, 245, 273, 386, 445, 449, 460, 468, 492, 592, 593], "highest_polar_longitudinal_frequency_cm-1": 619}, "ground_state": {"method": "r²SCAN+U", "program": "dft", "energy_above_hull_meV_per_atom": 40, "magnetic_order": "ferromagnetic"}, "notes_on_the_results": {"notes": ["The static permittivity is too unsure to count as a result. A vibration at Γ is imaginary, at 358i cm⁻¹, so in r²SCAN+U the crystal would distort, unless zero-point motion or heat holds it. The ions' response holds only at a minimum. As calculated, the static permittivity would be 25.6 in the plane of a and b and 22.5 along c, with a mean of 24.5.", "The lowest optical vibration's kinetic energy is 100% O, and the highest one's 100% O.", "By site, the lowest vibration's kinetic energy is 76% O1 and 24% O2.", "Where the gap without exact exchange is narrow or closed, as it is here, HSE06's electronic permittivity can be far off.", "Whether it has a gap depends on its magnetic state, since it is a metal in at least one other that was tried.", "The structure's symmetry forbids piezoelectricity.", "A comparison in PBEsol, with a U of 3.9 eV on Mn and 2.4 eV on V, on the crystal relaxed again, gave no result. In PBEsol+U the crystal has no gap, so it screens a steady field completely. That relaxation, and any run in PBEsol with phonons or Berry phases, count in this record's times, but not in its values.", "The remaining notes are on the crystal's structure and ground state.", "The crystal's relaxation began in space group Im-3 with 20 atoms in the primitive cell, and didn't keep that symmetry."]}, "run_times": {"this_property": ["r²SCAN+U finite-difference Γ-point phonons with their ground state (20 atoms, 6×6×6 k-mesh, spin-polarised): 34 min on 16 vCPUs (Intel Xeon).", "r²SCAN+U single point with Berry-phase polarisation, 21 runs (20 atoms, 6×6×6 k-mesh, spin-polarised): 23 s to 4.0 min each on 16 vCPUs, summing to 39 min.", "HSE06 single point (20 atoms, 32 k-points, spin-polarised): 3.9 min on 16 vCPUs (AMD EPYC).", "HSE06 DFPT permittivity and Born charges with their ground state (20 atoms, 32 k-points, further k-points of its own for the field's response, spin-polarised): 9.1 min on 32 vCPUs (Intel Xeon).", "PBEsol+U single point (20 atoms, 54 k-points, spin-polarised): 9 s on 16 vCPUs (Intel Xeon).", "PBEsol+U single point, 11 runs (20 atoms, spin-polarised): from 6 s (3×3×3 k-mesh, light settings) to 2.9 min (54 k-points) on 4 vCPUs, summing to 8.6 min.", "PBEsol+U search for the lowest filling of the orbitals, 2 runs (20 atoms, 3×3×3 k-mesh, spin-polarised, light settings): 23 s to 3.8 min each on 4 vCPUs (AMD EPYC).", "PBEsol+U relaxation, 2 runs (20 atoms, spin-polarised): 19 s (8×8×8 k-mesh, 2 steps) and 30 s (5×5×5 k-mesh, 7 steps) on 16 vCPUs.", "PBEsol+U single point (20 atoms, 3×3×3 k-mesh, spin-polarised, light settings): 42 s on 4 vCPUs (Intel Xeon 6975P-C).", "PBEsol+U single point with band energies, 3 runs (20 atoms, 8×8×8 k-mesh, spin-polarised): from 17 s (bands at 3 k-points) to 76 s (bands at 172 k-points) on 16 vCPUs, summing to 2.8 min.", "Together these used 27 vCPU-hours."]}}